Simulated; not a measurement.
{"material": "amorphous SiO₂/largely crystalline HfO₂ with an oxide layer of 75% Ce and 25% Sc", "family": "dipole layers between amorphous silica and largely crystalline hafnia", "design": {"dopant": "Ce", "codopant": "Sc", "share": 25}, "added_cations_1e14_per_cm2": {"Ce": 5.44, "Sc": 1.81}, "method": "Learned potentials made this structure. NEP89 quenched the two films, and PET-MAD relaxed them, and then, with every mass set to 25 u, melted the middle of the stack at 5000 K, held it at 3200 K for 4.5 ps, cooled it to 1400 K in 9 ps and then to 100 K, and relaxed it. r²SCAN at 500 eV (PAW, Γ point, dipole correction) then relaxed it for up to 12 steps, towards 0.12 eV/Å. Atoms tagged 0 stayed where the potentials put them, and those tagged 2 moved as one body. The undoped stacks' and crystalline oxides' values were calculated beforehand in the DFT code, with the same PAW files. A threshold shift is the vacuum step of a blank, which is the same stack with a layer of HfO₂, less this stack's.", "check_against_measurements": "This method missed its check: for six elements, differences between mean shifts were 0.32 V off, where 0.25 was allowed and predicting no change gives 0.44. That supports a large change's direction, and not its size. The other quantities are unchecked. No measured shift was compared for Ce. Measured with Sc alone, in other stacks: −0.05 V for a whole film of its oxide, with fixed charge taken out (Adachi et al., ECS Transactions 11(4), 157, 2007).", "limits": "There is no silicon channel, gate metal or fixed charge, and the layer was put at the interface by hand. The potentials have no explicit long-range electrostatics. PET-MAD's energies favour large dipoles more than r²SCAN's do, so it probably exaggerates differences between layers. The slab's free faces can set its gap. The melt's height is fixed by an assumed volume for each oxide, which the added thickness mostly repeats.", "note": "This is one small glass. Its step scatters from glass to glass by 0.6 to 1.2 V, depending on the layer, so only the mean of many is a prediction. A state's shares are as the DFT code divides it among the atoms, and another division would give other shares.", "zero_of_the_shifts": "The blank only adds HfO₂ to HfO₂, which should shift nothing, yet its vacuum step lies 0.26 ± 0.05 V from that of the stack with no layer, for an unknown cause. So the zero of these shifts is unsure by about that much, and those from the blank were mostly more negative than the measured ones.", "threshold_shift_of_all_cells_V": {"mean": -0.376, "standard_error": 0.057, "cells": 125, "mean_from_the_stack_with_no_layer": -0.111}, "r2SCAN": {"vacuum_step_hafnia_less_silica_eV": -1.487, "slab_gap_eV": 1.129, "highest_filled_state_shares": {"O": 0.93, "Si": 0.0, "Hf": 0.04, "Sc": 0.0, "Ce": 0.02}, "lowest_empty_state_shares": {"O": 0.04, "Si": 0.0, "Hf": 0.0, "Sc": 0.0, "Ce": 0.96}, "threshold_shift_V": -0.29, "largest_force_left_eV_per_angstrom": 0.108, "dopants": {"Ce": {"effective_coordination_number": 5.21, "oxygen_bond_angstrom": 2.264, "share_of_its_oxygens_on_Si": 0.41, "share_of_its_oxygens_on_Hf": 0.69}, "Sc": {"effective_coordination_number": 4.55, "oxygen_bond_angstrom": 2.04, "share_of_its_oxygens_on_Si": 0.5, "share_of_its_oxygens_on_Hf": 0.6}}, "Si_O_Si_bridges": 40, "oxygens_on_one_Si": 16, "O_O_bonds": 0}, "structure_from_the_learned_potentials": {"cell_angstrom": [10.5, 10.5, 30.0], "elements": "O O Si O Si Si Si O O O O Si O O O O O O O Si O Si O Si O Si Si O O Si O Si O O O O O Si O O Si O Si Si O O Si O O O O Si Si O O O Si O Si O O O O O O O O Si O Si Si O O O O O Hf O O Hf Hf Hf O O Hf O O O O O Hf O O Hf Hf Hf Hf O O O O O Hf O Hf O O O Hf O O O O O O O Hf Hf Hf Hf Hf O Hf Hf O O O O O O Hf O O Hf O O O Hf O O Hf O O O Sc O Ce Ce Sc O O Ce O O O Ce O O O O O Ce O Ce O O O", "tags": "10101110010010010110101010010010010000111011101000000100111001110110001011212111111121122221121212111121122121122222111111212111111121111221111111111111111111111111111", "positions_angstrom": [[3.505, 1.379, 10.167], [4.858, 1.587, 7.794], [4.916, 6.757, 9.693], [4.294, 5.002, 6.872], [3.171, 1.455, 11.757], [5.406, 3.628, 14.416], [1.054, 2.913, 16.72], [9.667, 4.363, 6.277], [8.791, 8.791, 8.42], [4.587, 0.968, 12.414], [9.619, 6.216, 7.94], [8.195, 3.984, 6.897], [4.25, 5.642, 10.687], [8.882, 0.385, 5.325], [7.023, 5.058, 6.541], [7.661, 2.217, 10.578], [2.601, 3.229, 6.061], [5.126, 4.001, 12.84], [7.866, 4.789, 11.087], [2.325, 1.642, 6.161], [3.016, 5.635, 13.089], [7.65, 1.052, 6.171], [9.958, 8.809, 12.749], [9.894, 7.629, 8.676], [10.133, 6.097, 12.199], [5.708, 5.776, 7.129], [1.197, 8.036, 6.4], [0.634, 2.109, 14.026], [0.794, 8.129, 7.998], [0.125, 5.529, 6.846], [5.639, 7.869, 10.647], [8.999, 10.402, 8.426], [2.305, 1.253, 7.765], [4.673, 4.698, 15.388], [0.942, 1.291, 5.419], [7.701, 0.554, 7.723], [5.988, 5.991, 8.717], [3.509, 1.893, 8.671], [5.553, 6.443, 12.771], [6.399, 8.592, 13.415], [4.392, 5.346, 12.29], [0.524, 9.231, 5.548], [6.409, 7.682, 12.067], [5.19, 0.85, 13.905], [2.019, 0.365, 12.105], [8.339, 3.732, 8.494], [9.312, 4.724, 11.901], [3.242, 3.494, 8.681], [4.696, 9.592, 7.237], [5.389, 7.23, 6.467], [7.774, 2.646, 6.118], [4.857, 0.524, 6.536], [4.173, 8.086, 7.145], [9.417, 0.216, 14.858], [3.883, 7.493, 8.639], [3.593, 0.827, 5.552], [8.391, 3.569, 10.082], [4.457, 10.181, 14.746], [9.576, 7.58, 11.764], [1.544, 5.079, 7.506], [6.196, 0.616, 5.638], [9.221, 1.046, 12.473], [4.685, 2.197, 14.693], [10.129, 7.65, 10.259], [0.556, 6.672, 5.78], [9.351, 0.425, 9.894], [9.93, 3.736, 10.708], [10.387, 0.167, 5.905], [2.803, 8.039, 6.284], [2.924, 4.26, 7.276], [8.346, 0.833, 11.1], [10.269, 0.291, 7.516], [4.976, 2.64, 21.296], [8.442, 0.882, 21.847], [6.054, 4.389, 22.851], [4.701, 10.055, 17.958], [1.779, 6.135, 23.828], [4.951, 6.127, 21.429], [2.129, 9.426, 18.037], [1.704, 6.224, 19.974], [6.535, 6.035, 18.204], [3.647, 4.465, 17.23], [9.971, 9.583, 19.005], [8.482, 7.773, 21.871], [9.464, 0.887, 23.606], [1.672, 3.375, 18.173], [3.149, 1.07, 19.982], [6.053, 0.888, 22.858], [8.25, 2.636, 23.952], [3.109, 7.887, 23.789], [6.942, 6.141, 22.233], [2.629, 2.91, 12.272], [9.464, 1.35, 17.809], [1.78, 9.632, 23.831], [4.058, 7.903, 21.944], [6.943, 2.638, 22.233], [1.631, 2.533, 20.065], [8.248, 6.131, 23.948], [7.471, 2.733, 20.223], [10.131, 3.555, 16.228], [9.434, 4.004, 13.323], [0.601, 7.938, 20.541], [9.466, 4.387, 23.593], [3.08, 7.912, 20.02], [9.997, 10.139, 16.836], [3.105, 0.885, 23.779], [0.028, 2.629, 22.889], [7.657, 9.413, 20.205], [6.943, 9.639, 22.236], [8.459, 4.43, 21.896], [2.519, 6.23, 21.968], [8.248, 9.633, 23.959], [0.027, 6.134, 22.892], [0.027, 9.633, 22.901], [6.052, 7.889, 22.86], [0.74, 4.382, 24.666], [3.989, 4.418, 21.947], [3.993, 0.853, 21.95], [6.742, 9.349, 18.18], [8.767, 4.393, 19.837], [0.53, 0.203, 13.357], [10.209, 5.863, 19.493], [9.465, 7.887, 23.601], [9.118, 7.878, 19.904], [3.107, 4.389, 23.778], [7.416, 6.007, 20.216], [4.03, 2.353, 17.347], [2.534, 9.677, 21.924], [5.274, 4.278, 18.564], [6.808, 0.863, 14.035], [3.84, 7.967, 18.063], [5.014, 9.66, 21.378], [0.739, 0.887, 24.675], [9.019, 1.056, 19.681], [1.399, 9.73, 14.891], [3.27, 8.043, 16.034], [10.119, 2.943, 19.964], [1.778, 2.634, 23.826], [0.738, 7.881, 24.673], [2.194, 3.717, 15.799], [1.537, 9.626, 19.947], [2.625, 4.386, 20.322], [0.563, 0.798, 20.431], [2.525, 2.568, 21.993], [1.421, 7.76, 15.335], [6.997, 0.822, 18.698], [3.202, 0.199, 16.38], [9.359, 6.03, 16.51], [7.973, 9.882, 13.422], [5.915, 8.452, 16.487], [7.39, 10.131, 11.51], [5.36, 7.19, 15.148], [0.524, 5.976, 15.013], [4.746, 6.269, 17.192], [6.99, 3.523, 14.74], [5.345, 2.047, 18.937], [7.969, 7.386, 11.793], [8.106, 4.678, 17.992], [10.414, 8.024, 16.581], [1.233, 1.289, 16.628], [8.124, 9.733, 16.828], [8.778, 2.386, 14.703], [7.285, 6.211, 16.047], [1.467, 4.106, 13.674], [5.627, 7.738, 19.029], [2.496, 6.14, 18.136], [8.132, 7.468, 18.199]]}, "structure_after_r2SCAN": {"cell_angstrom": [10.5, 10.5, 30.0], "elements": "O O Si O Si Si Si O O O O Si O O O O O O O Si O Si O Si O Si Si O O Si O Si O O O O O Si O O Si O Si Si O O Si O O O O Si Si O O O Si O Si O O O O O O O O Si O Si Si O O O O O Hf O O Hf Hf Hf O O Hf O O O O O Hf O O Hf Hf Hf Hf O O O O O Hf O Hf O O O Hf O O O O O O O Hf Hf Hf Hf Hf O Hf Hf O O O O O O Hf O O Hf O O O Hf O O Hf O O O Sc O Ce Ce Sc O O Ce O O O Ce O O O O O Ce O Ce O O O", "tags": "10101110010010010110101010010010010000111011101000000100111001110110001011212111111121122221121212111121122121122222111111212111111121111221111111111111111111111111111", "positions_angstrom": [[3.468, 1.343, 10.154], [4.858, 1.587, 7.794], [4.89, 6.727, 9.682], [4.294, 5.002, 6.872], [3.112, 1.366, 11.733], [5.291, 3.498, 14.387], [0.95, 2.787, 16.677], [9.667, 4.363, 6.277], [8.791, 8.791, 8.42], [4.521, 0.855, 12.384], [9.619, 6.216, 7.94], [8.195, 3.984, 6.897], [4.223, 5.588, 10.655], [8.882, 0.385, 5.325], [7.023, 5.058, 6.541], [7.618, 2.176, 10.558], [2.601, 3.229, 6.061], [5.052, 3.898, 12.81], [7.796, 4.74, 11.088], [2.325, 1.642, 6.161], [3.013, 5.59, 13.075], [7.65, 1.052, 6.171], [9.908, 8.745, 12.751], [9.894, 7.629, 8.676], [10.062, 6.041, 12.194], [5.708, 5.776, 7.129], [1.197, 8.036, 6.4], [0.57, 2.035, 14.007], [0.794, 8.129, 7.998], [0.125, 5.529, 6.846], [5.58, 7.833, 10.66], [8.999, 10.402, 8.426], [2.305, 1.253, 7.765], [4.542, 4.553, 15.357], [0.942, 1.291, 5.419], [7.701, 0.554, 7.723], [5.988, 5.991, 8.717], [3.509, 1.893, 8.671], [5.572, 6.315, 12.728], [6.339, 8.492, 13.406], [4.367, 5.268, 12.251], [0.524, 9.231, 5.548], [6.369, 7.601, 12.052], [5.092, 0.715, 13.883], [1.948, 0.292, 12.086], [8.339, 3.732, 8.494], [9.229, 4.672, 11.918], [3.242, 3.494, 8.681], [4.696, 9.592, 7.237], [5.389, 7.23, 6.467], [7.774, 2.646, 6.118], [4.857, 0.524, 6.536], [4.173, 8.086, 7.145], [9.329, 0.133, 14.834], [3.883, 7.493, 8.639], [3.593, 0.827, 5.552], [8.349, 3.533, 10.077], [4.341, 10.044, 14.7], [9.538, 7.53, 11.744], [1.544, 5.079, 7.506], [6.196, 0.616, 5.638], [9.145, 0.991, 12.485], [4.567, 2.065, 14.656], [10.132, 7.623, 10.26], [0.556, 6.672, 5.78], [9.334, 0.404, 9.907], [9.873, 3.686, 10.741], [10.387, 0.167, 5.905], [2.803, 8.039, 6.284], [2.924, 4.26, 7.276], [8.294, 0.792, 11.09], [10.269, 0.291, 7.516], [4.879, 2.467, 21.242], [8.327, 0.72, 21.789], [5.944, 4.219, 22.795], [4.613, 9.898, 17.892], [1.669, 5.966, 23.771], [4.849, 5.963, 21.375], [2.027, 9.284, 17.967], [1.605, 6.05, 19.923], [6.443, 5.897, 18.151], [3.541, 4.331, 17.216], [9.886, 9.411, 18.955], [8.374, 7.596, 21.816], [9.354, 0.717, 23.549], [1.55, 3.228, 18.138], [3.048, 0.904, 19.915], [5.943, 0.719, 22.802], [8.14, 2.467, 23.896], [2.999, 7.717, 23.733], [6.832, 5.972, 22.176], [2.583, 2.824, 12.262], [9.383, 1.187, 17.769], [1.67, 9.463, 23.775], [3.953, 7.738, 21.893], [6.833, 2.468, 22.177], [1.534, 2.365, 20.021], [8.139, 5.961, 23.892], [7.356, 2.57, 20.162], [10.025, 3.43, 16.203], [9.333, 3.958, 13.346], [0.501, 7.768, 20.496], [9.356, 4.217, 23.536], [2.977, 7.745, 19.958], [9.916, 9.99, 16.804], [2.995, 0.715, 23.722], [-0.082, 2.459, 22.833], [7.568, 9.246, 20.149], [6.833, 9.469, 22.18], [8.348, 4.255, 21.838], [2.415, 6.049, 21.91], [8.138, 9.463, 23.902], [-0.083, 5.965, 22.836], [-0.083, 9.463, 22.844], [5.942, 7.719, 22.803], [0.63, 4.212, 24.609], [3.886, 4.254, 21.899], [3.883, 0.682, 21.9], [6.669, 9.199, 18.119], [8.664, 4.222, 19.782], [0.467, 0.124, 13.351], [10.11, 5.686, 19.472], [9.355, 7.717, 23.545], [9.026, 7.701, 19.86], [2.997, 4.219, 23.721], [7.314, 5.844, 20.154], [3.919, 2.2, 17.317], [2.431, 9.505, 21.868], [5.182, 4.126, 18.526], [6.709, 0.746, 14.033], [3.741, 7.816, 18.009], [4.912, 9.495, 21.317], [0.629, 0.717, 24.618], [8.937, 0.885, 19.64], [1.291, 9.628, 14.888], [3.183, 7.869, 15.976], [10.02, 2.779, 19.929], [1.668, 2.464, 23.769], [0.628, 7.712, 24.616], [2.093, 3.599, 15.775], [1.434, 9.455, 19.895], [2.568, 4.216, 20.236], [0.468, 0.627, 20.394], [2.422, 2.411, 21.938], [1.333, 7.648, 15.292], [6.907, 0.665, 18.628], [3.135, 0.117, 16.392], [9.249, 5.883, 16.437], [7.903, 9.794, 13.399], [5.82, 8.303, 16.442], [7.335, 10.09, 11.491], [5.232, 7.061, 15.09], [0.474, 5.852, 14.949], [4.65, 6.121, 17.158], [6.87, 3.391, 14.744], [5.273, 1.925, 18.909], [7.931, 7.357, 11.751], [8.017, 4.539, 17.927], [10.316, 7.862, 16.535], [1.131, 1.169, 16.566], [8.051, 9.559, 16.757], [8.686, 2.282, 14.671], [7.182, 6.092, 15.986], [1.428, 4.034, 13.649], [5.534, 7.598, 18.967], [2.378, 5.986, 18.076], [8.043, 7.312, 18.14]]}, "run_times": ["melt and quench of 2 cells with the learned potential PET-MAD, 64 runs (167 atoms): 2,553 to 7,236 s each on 4 vCPUs (AMD EPYC, Intel Xeon).", "r²SCAN relaxation, 128 runs (167 atoms): 514 to 8,829 s each on 16 vCPUs (AMD EPYC, Intel Xeon).", "HSE06 single point, 4 runs (167 atoms): 463 to 1,348 s each on 16 vCPUs (AMD EPYC, Intel Xeon)."]}